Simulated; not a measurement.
{"formula": "Cs2Pb2(CO3)3", "space_group": "I2_13", "property": "relaxed structure and formation energy", "method": {"name": "r²SCAN", "program": "dft", "known_error": "On oxides and halides in our tests, it missed measured formation enthalpies by 0.07 eV per atom and volumes by 1% on average. Its competing phases and elements may have used any of our builds. Put on one zero, their energies agreed within 0.13 meV per atom in nine of ten, but about one magnetic run in fifty ended in another state."}, "notes": ["A learned potential took the relaxation's first steps, and DFT finished it. No distortion of lower symmetry was looked for, except any that an order of spins or orbitals brings, so the crystal may be unstable against one.", "The values with spin–orbit coupling rest on a further run, with no atom moved. All the others leave it out. In our tests on four compounds of Pb, formation energies lay 0.12 eV per atom below measured enthalpies on average without the coupling, and 0.03 below with it.", "The hull is built from a list of measured and predicted phases of these elements, in the same method. Most of those were relaxed by a learned potential and then loosely by DFT, which in a few left the potential's cell as it was.", "Without spin–orbit coupling, which lowers free atoms of Tl, Pb, Bi and Po, the cohesive energy is too high.", "A label such as O1 counts that element's sites, in the structure's order.", "The formation energy is relative to bcc Cs, fcc Pb, graphite and O₂ molecules.", "Our list of phases has no other structure of this formula, so none was compared.", "The gap in r²SCAN is typically 20 to 30% too narrow, by our tests.", "With spin–orbit coupling a gap in r²SCAN is usually too narrow, so it needn't be nearer the real one than the gap without."], "values": {"formation_energy_eV_per_atom": -1.655, "energy_above_hull_meV_per_atom": 0, "cohesive_energy_eV_per_atom": 5.12, "band_gap_eV": 3.95, "gap_is_direct": false, "least_direct_gap_eV": 3.96, "density_g_per_cm3": 5.47, "volume_Å3_per_atom": 16.31, "magnetic_order": "none", "formation_energy_with_spin_orbit_eV_per_atom": -1.61, "band_gap_with_spin_orbit_eV": 3.64, "least_direct_gap_with_spin_orbit_eV": 3.66, "dimensions_of_bonding": 3, "is_polar": false, "nearest_neighbours_Å": {"C–O": 1.28, "Pb–O": 2.52, "Cs–O": 3.05}, "neighbours": {"Cs": "12 O (3 at 3.05, 3 at 3.23 and 6 at 3.57 Å) and 3 C at 3.21 Å [3 more C at 4.10 Å]", "Pb": "6 O (3 at 2.52 and 3 at 2.65 Å) [3 more O at 3.08 Å]", "C": "3 O (1 at 1.28 and 2 at 1.29 Å) and 2 Cs at 3.21 Å", "O1": "1 C at 1.28 Å and 4 Cs (2 at 3.05 and 2 at 3.57 Å)", "O2": "1 C at 1.29 Å, 2 Pb at 2.52 and 2.65 Å and 1 Cs at 3.23 Å"}, "lowest_mixture_of_other_formulas": [{"formula": "PbCO3", "space_group": "Pnma", "share_of_atoms": 0.625, "formation_energy_eV_per_atom": -1.494, "structure_is_from": "the Materials Project"}, {"formula": "Cs2CO3", "space_group": "P2_1/c", "share_of_atoms": 0.375, "formation_energy_eV_per_atom": -1.882, "structure_is_from": "the Materials Project"}], "energy_above_that_mixture_meV_per_atom": -15}, "structure": {"cell": {"a": 10.144}, "sites": [["Cs", "8a", 0.3096, 0.3096, 0.3096], ["Pb", "8a", 0.0492, 0.0492, 0.0492], ["C", "12b", 0.3391, 0, 0.25], ["O", "12b", 0.4655, 0, 0.25], ["O", "24c", 0.0032, 0.1395, 0.276]], "relaxed_in": "r²SCAN", "before_relaxation": {"source": "a guess, made by putting other elements into another crystal's structure, and relaxing or resizing it with learned potentials", "space_group": "I2_13", "cell": {"a": 10.181}, "sites": [["Cs", "8a", 0.3089, 0.3089, 0.3089], ["Pb", "8a", 0.0514, 0.0514, 0.0514], ["C", "12b", 0.3429, 0, 0.25], ["O", "12b", 0.4685, 0, 0.25], ["O", "24c", 0.0116, 0.1404, 0.2795]]}}, "notes_on_the_results": {"notes": ["Through its 6 O, Pb shares edges with 3 Pb, and corners with 6 C. Through its 3 O, C shares corners with 4 Pb. That count leaves out Cs.", "The relaxed crystal is itself among the listed phases, one built by analogy with a form of Cs₂Sr₂C₃O₉.", "No moments survive from a start with parallel spins.", "The band gap is indirect, from H to a point near k = (0.87, 0.1, 0.08). At their nearest, the two edges' k-points lie 0.11 Å⁻¹ apart. The least direct gap lies at a point near k = (0.92, 0.06, 0.03). Here k is in the reciprocal axes of the conventional cell."]}, "run_times": {"relaxation_and_ground_state": ["The learned potential PET-MAD, first guess at the structure, which DFT may not use (32 atoms): 13 s on 4 vCPUs (AMD EPYC).", "r²SCAN single point, 2 runs (32 atoms, 3×3×3 k-mesh): 19 s and 37 s (spin-polarised) on 4 vCPUs (Intel Xeon).", "r²SCAN single point (32 atoms, 5×5×5 k-mesh): 15 s on 16 vCPUs (Intel Xeon).", "r²SCAN relaxation (32 atoms, 3×3×3 k-mesh, 6 steps): 20 s on 16 vCPUs (Intel Xeon).", "r²SCAN single point with band energies, 3 runs (32 atoms, 3×3×3 k-mesh): from 15 s (bands at 14 k-points) to 32 s (bands at 19 k-points) on 16 vCPUs (Intel Xeon), summing to 68 s.", "r²SCAN+SOC single point with band energies, 2 runs (32 atoms, 3×3×3 k-mesh): 26 s (with a search for the band edges over many further k-points) and 56 s (bands at 9 k-points) on 16 vCPUs (Intel Xeon).", "Together these used 54 vCPU-minutes."]}}